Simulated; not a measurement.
{"material": "amorphous Al₄₈Si₃₆P₁₆ oxide", "nominal_atomic_percent": {"Al": 16.9, "O": 64.79, "P": 5.63, "Si": 12.68}, "how_its_cells_were_made": "The learned potential PET-MAD-S 1.6 cooled 6 melts of about 98 atoms (starting temperature 3600 to 4100 K) at 79 to 91 K/ps, with its pressure corrected to DFT's, to 45% of their starting temperature, and then to 300 K in a few ps. VASP, in r²SCAN+rVV10 without spin, then relaxed each glass's atoms and volume at 0 K. Springs kept the hot anions from pairing. So fast a quench leaves more disorder than a real glass has, and the composition may really crystallise or unmix.", "cell": "Number 6 of 6. One cell's values scatter about the glass's.", "atoms_in_the_cell": {"Al": 17, "O": 64, "P": 5, "Si": 13}, "structure": {"method": "A learned potential's quench, last relaxed in r²SCAN+rVV10 by our DFT code.", "cubic_cell_side_angstrom": 10.805, "positions_angstrom": {"Al": [[2.06, 2.34, 4.67], [4.16, 4.55, 1.96], [2.57, 10.43, 4.86], [1.69, 0.82, 7.62], [9.03, 7.18, 6.04], [10.33, 5.56, 9.64], [8.04, 3.56, 9.6], [6.33, 10.2, 1.98], [5.46, 1.89, 1.31], [10.71, 1.13, 2.45], [7.55, 6.7, 9.27], [8.56, 9.35, 3.58], [3.57, 6.26, 7.49], [5.15, 3.17, 4.3], [2.57, 4.01, 8.74], [9.33, 0.29, 9.23], [0.67, 4.69, 6.66]], "O": [[9.46, 3.86, 4.2], [7.73, 8.97, 2.05], [9.98, 9.41, 9.12], [10.77, 0.85, 8.15], [0.31, 1.81, 4.12], [8.49, 7.59, 7.98], [2.81, 0.82, 3.57], [4.78, 4.84, 0.38], [3.33, 7.99, 7.62], [9.21, 2.46, 8.89], [3.54, 3.14, 4.82], [5.18, 3.2, 2.47], [7.19, 10.5, 3.75], [9.37, 0.7, 0.13], [6.97, 0.94, 1.32], [9.1, 1.72, 2.48], [0.07, 4.36, 8.39], [1.56, 2.56, 8.05], [0.37, 5.74, 3.08], [3.09, 9.68, 1.18], [0.58, 8.05, 1.86], [1.67, 9.2, 4.05], [4.21, 5.91, 3.0], [1.13, 4.1, 4.98], [4.74, 0.47, 2.11], [10.33, 5.81, 5.73], [5.03, 5.99, 6.59], [4.85, 8.48, 2.62], [2.83, 10.38, 8.14], [6.08, 1.84, 4.8], [4.08, 3.17, 8.43], [7.97, 3.06, 0.43], [7.53, 6.09, 6.2], [8.03, 7.57, 10.65], [5.87, 6.47, 9.31], [1.97, 3.55, 10.37], [3.82, 9.74, 5.91], [8.7, 8.09, 4.66], [9.1, 6.76, 2.08], [1.94, 0.93, 5.91], [6.1, 4.58, 4.82], [1.21, 10.77, 1.95], [10.35, 8.34, 6.78], [3.44, 5.66, 9.16], [2.51, 3.91, 1.97], [7.66, 10.77, 8.78], [5.19, 2.06, 10.39], [10.77, 7.06, 8.89], [5.7, 9.45, 0.47], [8.67, 1.36, 5.22], [10.32, 2.93, 6.47], [2.88, 1.67, 0.95], [2.26, 5.1, 7.22], [5.23, 9.55, 7.99], [5.48, 1.27, 8.03], [6.53, 6.64, 1.95], [6.87, 10.63, 6.3], [0.11, 5.74, 0.44], [0.57, 2.48, 1.39], [8.58, 5.23, 9.44], [6.53, 3.41, 8.75], [10.09, 10.08, 3.13], [5.95, 7.09, 4.56], [4.0, 7.37, 0.24]], "P": [[5.32, 2.51, 8.95], [6.16, 5.89, 5.57], [1.94, 2.94, 0.95], [9.96, 8.19, 8.24], [3.79, 9.42, 7.4]], "Si": [[3.03, 0.33, 1.96], [10.67, 6.58, 1.78], [7.16, 0.74, 5.0], [10.62, 2.59, 8.08], [10.68, 4.93, 4.33], [5.37, 6.99, 3.04], [7.82, 7.47, 1.4], [0.73, 9.38, 2.76], [6.41, 10.74, 7.83], [4.61, 6.1, 10.23], [9.81, 2.44, 4.93], [4.39, 8.73, 1.0], [8.42, 1.64, 1.04]]}}, "density": {"method": "The volume that VASP's r²SCAN+rVV10 gave after the learned potential's quench.", "known_error": "It was 4% from the measured density (root mean square) in 45 oxide glasses and dense films.", "g_per_cm3": 2.64}, "thermal_conductivity": {"method": "Calculated by the harmonic theory of Allen and Feldman, in r²SCAN+rVV10 without spin, by our plane-wave PAW DFT code. That relaxed the cell's atoms again at its volume, to 0.003 eV/Å, and found its force constants by perturbation theory, at 500 eV and Γ. They were interpolated to 4×4×4 wavevectors, with the long-ranged forces of the Born charges. A mode's diffusivity sums its couplings to the others by the heat flux, and we gave that sum's delta function a Gaussian's standard deviation of 1.5 meV, which is four spacings of the lower half of the modes. The modes have Bose–Einstein statistics, and the structure is frozen at every temperature. Anharmonicity, the long free paths of sound waves, any electrons' heat and a film's interfaces are left out.", "known_error": "It usually reads low, and it failed its check on films. For about 55 bulk oxide glasses at room temperature, it gave a median 0.8 of the measured value, and 0.65 to 1.1 for eight in ten. About a quarter of those were measured as diffusivities, which we multiplied by our own heat capacities. For 19 oxide and nitride films the median was 0.8 too, but that range was 0.5 to 1.6, and it predicted the changes between one laboratory's films no better than assuming none. In–Zn and In–Ga–Zn oxides read 0.45 to 0.75, and no oxide of Hf or Zr could be checked. Other temperatures are nearly unchecked, and the cold values can be much lower still, as Si₃N₄'s was at 100 K.", "at_300_k_w_per_m_k": 0.969, "along_x_y_and_z_at_300_k_w_per_m_k": [0.998, 1.04, 0.873], "by_temperature_w_per_m_k": {"100 K": 0.449, "150 K": 0.646, "200 K": 0.788, "250 K": 0.892, "300 K": 0.969, "400 K": 1.07, "500 K": 1.14, "600 K": 1.18}}, "dielectric_response": {"method": "Perturbation theory in r²SCAN+rVV10 by our DFT code, on a shifted 2×2×2 mesh, with the ions' part from the harmonic modes at Γ. One soft mode can dominate that part in a cell.", "known_error": "These weren't themselves checked against measurements. In 356 oxide cells both constants were a median 2% above those of a method in VASP, whose static constant erred by about 25% against measured oxides. That one was 1.6 to 1.8 times too high for five of nine films with much La or Zr, and only 0.4 to 0.6 of the four highest measured constants, those of Nb₂O₅, SrTa₂O₆, LaLuO₃ and a bismuth borate.", "electronic_dielectric_constant": 2.41, "static_dielectric_constant": 5.59, "mean_born_charges_e": {"Al": 2.79, "O": -1.67, "P": 3.53, "Si": 3.2}}, "run_times": ["r²SCAN+rVV10 relaxation, perturbation theory with a field and Allen–Feldman sums in our DFT code (99 atoms): 358 s on 16 vCPUs (AMD EPYC)."]}